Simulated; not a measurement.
{"formula": "NiIr3", "space_group": "P4/mmm", "property": "magnetic moments under pressure", "method": {"name": "r²SCAN, from cells of slightly less and more volume with the shape and atoms relaxed, at 0 K", "program": "dft", "known_error": "In our tests of r²SCAN on three strongly magnetic metals, the net moment's fall with pressure was within 12% of the measured one in two of them, but three times too small in YFe₂, and in 29 crystals whose d ln m/d ln V was 1 or more, another meta-GGA found no magnetic order in half, and typically differed by a factor of two in the rest."}, "notes": ["The values leave out spin–orbit coupling."], "caution": "The crystal's structure or ground state is in some doubt; see the notes after the results.", "values": {"log_moment_slope_with_log_volume": 24.2, "hydrostatic_bulk_modulus_GPa": 318}, "structure": {"cell": {"a": 2.705, "c": 7.282}, "sites": [["Ni", "1a", 0, 0, 0], ["Ir", "1b", 0, 0, 0.5], ["Ir", "2h", 0.5, 0.5, 0.2383]], "relaxed_in": "r²SCAN", "starting_structure": "a calculated one from the Alexandria database"}, "ground_state": {"method": "r²SCAN", "program": "dft", "energy_above_hull_meV_per_atom": 33, "magnetic_order": "ferromagnetic", "kind_of_order_is_decided_in_this_method": false}, "notes_on_the_results": {"notes": ["With 2% less and more volume (steps of 0.02 in ln V), and the shape and atoms relaxed, in the same magnetic order, the pressure changes by +6.71 and −6.02 GPa, which is a bulk modulus of 318 GPa. Each 1% of volume changes a by 0.29% and c by 0.43%.", "The integral of the spin density's size, which is 0.14 μB per atom, changes by −59.41% when squeezed and by +37.21% when stretched, so d ln m/d ln V is 24.16. The net moment changes by −0.224 and +0.142 μB per formula unit.", "The remaining notes are on the crystal's structure and ground state.", "Another structure of this formula, one from the Materials Project in space group I4/mmm, lies 14 meV per atom below the crystal.", "The magnetic order is undecided, since the lowest states are too close to rank with confidence. DFT often gives a metal weak moments that the real one lacks, so this one's may not be real."]}, "run_times": {"this_property": ["r²SCAN relaxation in a fixed cell, 6 runs (4 atoms, 3,888 k-points, spin-polarised): from 12 s (1 step) to 28 s (3 steps) on 16 vCPUs, summing to 2.1 min."]}}